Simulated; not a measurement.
{"formula": "RbAgMnSe2", "space_group": "Cmme", "property": "orbital make-up of the electronic states", "method": {"name": "r²SCAN+rVV10, with Löwdin's projections of the states", "program": "our DFT code", "known_error": "In our tests on 61 crystals, our DFT code and VASP agreed within 0.05 eV on a centre and 1 point on a share nine times in ten, but another choice of orbitals often changes a share by 10 to 60% of itself, and typically moves a centre by 0.1 eV, or by 0.3 for an early metal's d and 0.7 for a metal's p."}, "notes": ["Our DFT code projects the states on free atoms' orbitals, made orthogonal by Löwdin's method, and our own script averages over energy, so counts and shares are approximate.", "A shell's centre is the mean energy of the middle 80% of its filled states, over all its element's atoms, and its marks are the means around their 10% and 90% points. Its count includes its share of the bonds, so a formally empty shell has one too.", "Energies are from the valence-band top, and states are counted down to −12 eV, or −17 for Rb 4p and Se 4p. A shell may have gaps between its marks, so its centre is a mean and needn't be a level. Weight in a distant band can pull a mark far out, and the centre too.", "The shares of the highest filled and the lowest empty state are means over any states that are degenerate with them. Those within 0.3 eV can differ, since a flatter band nearby can outweigh that state.", "These states are calculated without spin–orbit coupling, which would split Rb 4p and Se 4p.", "The remaining notes are on the crystal's structure and ground state.", "Without a U, the gap in r²SCAN+rVV10 of a compound with moments on an open d shell can be several times too narrow.", "r²SCAN+rVV10 can choose the wrong magnetic order, or give one to a crystal that really has none."], "caution": "Some of these results are doubtful; see the notes after them.", "structure": {"cell": {"a": 5.983, "b": 14.194, "c": 6.275}, "sites": [["Rb", "4g", 0, 0.25, 0.2306], ["Ag", "4c", 0, 0, 0], ["Mn", "4b", 0.25, 0, 0.5], ["Se", "8m", 0, 0.1139, 0.7016]], "relaxed_in": "r²SCAN+rVV10", "starting_structure": "a calculated one from the Alexandria database"}, "values": {"filled_shells": {"Rb 4p": {"electrons_per_atom": 6.0, "centre_eV": -11.07, "lower_mark_eV": -11.2, "upper_mark_eV": -11.0}, "Ag 4d": {"electrons_per_atom": 9.8, "centre_eV": -3.75, "lower_mark_eV": -4.7, "upper_mark_eV": -2.3}, "Mn 3d": {"electrons_per_atom": 5.4, "centre_eV": -2.44, "lower_mark_eV": -3.7, "upper_mark_eV": -0.6}, "Se 4p": {"electrons_per_atom": 5.0, "centre_eV": -2.33, "lower_mark_eV": -4.5, "upper_mark_eV": -0.5}}, "shares_within_0.3_eV_of_the_valence_band_top_percent": {"Se 4p": 59, "Mn 3d": 21, "Ag 4d": 12, "the rest": 9}, "shares_within_0.3_eV_of_the_conduction_band_bottom_percent": {"Mn 3d": 44, "Se 4p": 7, "Ag 4d": 1, "the rest": 48}, "shares_of_the_highest_filled_state_percent": {"Se 4p": 53, "Ag 4d": 31, "Mn 3d": 1, "the rest": 16}, "shares_of_the_lowest_empty_state_percent": {"Mn 3d": 40, "Se 4p": 7, "the rest": 53}}, "ground_state": {"method": "r²SCAN+rVV10", "program": "our DFT code", "energy_above_hull_meV_per_atom": 10, "magnetic_order": "antiferromagnetic"}, "notes_on_the_results": {"notes": ["The highest energy at which Rb 4p holds most of the states is −10.91 eV, and the next band begins 5.85 eV above that.", "The rest of the states lies in shells that aren't named, such as most elements' outer s, or in no orbital, as between the atoms. At the conduction-band bottom it is so large that the named shells are a poor description. Most metals' empty p shells aren't projected on, so their neighbours' counts and shares take in part of that weight."]}, "run_times": {"this_property": ["Our DFT code, r²SCAN+rVV10 single point with density of states (20 atoms, 75 k-points, 500-point k-mesh for the density of states, spin-polarised): 2.0 min on 16 vCPUs (Intel Xeon)."]}}